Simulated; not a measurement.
{"kind": "the pinning of a ferroelectric domain wall by a point defect", "material": "AlN", "phase": "wurtzite (P6₃mc), whose non-polar parent has flat hexagonal layers. That phase is assumed, and needn't be the stable one, nor switch in practice", "condition": "on its own relaxed lattice", "wall": "180° wall on (10-10), the zigzag inversion boundary IDB*", "defect": "Sc in place of Al paired with Sc in place of Al, neutral", "site": "at (0.333, 0.667, 0) and (0.333, −0.333, 0) of the non-polar parent's cell", "method": "Plane-wave PAW DFT at 0 K, with no applied field and no zero-point energy, in our DFT code, whose builds are named with the runs below. The main method is r²SCAN+rVV10, on whose forces the structures were relaxed. The periodic cell has 216 sites and two walls, and is 24 Å long. Its vectors are held at the clean cell's, midway through a step. The defect repeats every 9.3 Å along the wall, one to 93 Å², and every energy is for that area. One wall was put at 4 places, 2.7 Å apart. At each, the defect began on its own site, wherever the switching had carried that, and its diffusion wasn't searched. Deep in a domain the defect lies 7.2 Å or more from either wall. Each time DFT relaxed it, the learned potential PET-MAD then relaxed 11 shaken copies, and DFT tried the lowest other forms that it found, and those from the wall's other places, if any. A wall's stated distance leaves out any slide or lean of under a fifth of a step. At its lowest place, the host's moves and any empty site count from a clean cell whose wall lies only about there, which can shift them by 0.1 Å or more. A climbing elastic band joins each place to the next. It began on the clean wall's path, and on another too where PET-MAD found a lower one from other orders of the moving rows. The wall was held flat, so that all the rows of atoms in one plane reverse together, and PET-MAD proposed the band's steps. A wall that moves row by row meets lower barriers. The values in r²SCAN, PBEsol, LDA and HSE06 are single points on the main method's structures, stretched to each one's own lattice, which tend to agree better than separate relaxations would. Our DFT code's energies are on a shifted 2×2×1 k-mesh, at a cutoff of 540 eV (510 in HSE06). Its search for lower electronic states was on for each of those points, which were closed shells, without spin.", "numerical_checks": "For 55 cases in AlN, GaN and ZnO, a cell of 1.5 or 2 times the area, with longer columns, changed 54 bindings by 0.012 eV on average (7% of their mean size, and 0.15 eV at most, though some under 0.04 eV rose by half or more), and one by 0.22 eV, or 46% (GaN's N vacancy with a charge of +3, which took another form in the wider cell). But the barrier through the defect, less the clean wall's, fell in 46 of the 47 that have one, on average by about 100% of its mean size, and in nine enough to change its sign. For three defects in PbTiO₃, at 2.25 times the area, those two changes were 27% and 87%. For six at HfO₂'s Pbca wall, at twice the area, they were 7% and 104%, and for a charged vacancy the second changed sign. At another of HfO₂'s (010) walls three bindings fell by 8 to 38%, most for a charged vacancy that had held the wall partway through a step. So barriers, and such bindings, hold only for the cell that is named. Other walls of fluorites, and the niobates, hadn't been compared so. In 16 cases VASP's bindings on the same structures differed by 4% on average. Three times as many shaken copies changed none of 15 defects in AlN, HfO₂ and PbTiO₃ by over 1 meV, but shakes can miss a lower form altogether. Only fluorites can have had such starts, and the method says if they did. ", "series": ["The 180° wall on (10-10), the zigzag inversion boundary IDB*, in AlN, on its own relaxed lattice, with a defect at (0.333, 0.667, 0) and (0.333, −0.333, 0) of the non-polar parent's cell, in a supercell of 216 sites, changing the defect"], "lab_check": "No measured barrier or binding energy was found, nor any directly measured wall energy, so those are unchecked. The main method met five of six marks on walls' structure and gap, which were set beforehand. At GaN's (10-10) wall one domain's Ga layers lie 7.5 pm along c from the other's N layers, against a measured 8 ± 1 (7% less), and the wall expands by 4.7 pm, against 0 ± 4, which is the miss (1.7% of the planes' spacing; Labat et al., doi:10.1021/acsnano.5b03857). That plane is lower than (11-20), as is seen. The gap there is unchanged within 0.4%, where luminescence suggests a fall of 0.55% (arXiv:1607.04036). That met its mark only barely, so small changes of a gap shouldn't be trusted. In GaN with 31% Sc, the steps between facing columns are 2% larger for the metals, and 15% smaller for N, than those imaged in a film that its authors modelled at that share (arXiv:2312.08645).", "frame": "The wall lies in the xy plane, with the domain A above it and B below, and a step moves it upwards, so that B grows. From the non-polar parent, A's cations are shifted against its anions towards +x, and B's towards −x, and at a 90° wall both towards +z as well. A row is a line of atoms along x.", "meanings": "The binding energy is how far the lowest of the wall's places lies below the defect deep in the domain that it prefers. It's about zero or negative for a defect that repels the wall. The highest climb is the largest rise from any place to a later one as the wall passes, where steps beyond those calculated are taken to have the clean barrier.", "binding_energy_eV": {"r²SCAN+rVV10": 0.099, "r²SCAN": 0.088, "PBEsol": 0.126, "LDA": 0.134, "HSE06": 0.107}, "energy_deep_in_B_less_that_deep_in_A_eV": {"r²SCAN+rVV10": 0.0, "r²SCAN": 0.0, "PBEsol": -0.001, "LDA": 0.0, "HSE06": 0.0}, "clean_wall's_barrier_eV": {"r²SCAN+rVV10": 3.109, "r²SCAN": 3.11, "PBEsol": 2.868, "LDA": 2.976, "HSE06": 3.071}, "barrier_of_the_step_through_the_defect_upwards_and_downwards_eV": {"r²SCAN+rVV10": [3.18, 2.979], "r²SCAN": [3.192, 3.003], "PBEsol": [2.898, 2.708], "LDA": [2.992, 2.787], "HSE06": [3.149, 2.959]}, "highest_climb_to_pass_the_defect_upwards_and_downwards_eV": {"r²SCAN+rVV10": [3.249, 3.209], "r²SCAN": [3.235, 3.198], "PBEsol": [3.025, 2.994], "LDA": [3.146, 3.111], "HSE06": [3.206, 3.178]}, "agreement": "The methods agree on the sign of the defect's binding energy to the wall, and span 34% of the largest value. The methods agree on the sign of the barrier of the step through the defect, as the mean of its two directions, less the clean wall's, and span 85% of the largest value. The methods agree on the sign of the highest climb to pass the defect, in the harder direction, less the clean wall's barrier, and span 26% of the largest value.", "as_the_wall_passes": {"states": ["defect deep in A", "wall 3.6 Å below the pair's middle", "top of band 1", "wall 0.9 Å below the pair's middle", "top of band 2", "wall 1.8 Å above the pair's middle", "top of band 3", "wall 4.5 Å above the pair's middle", "defect deep in B"], "energies_eV": {"r²SCAN+rVV10": [0.0, -0.031, 3.086, -0.099, 3.08, 0.102, 3.149, 0.004, 0.0], "r²SCAN": [0.0, -0.032, 3.087, -0.088, 3.103, 0.1, 3.147, 0.004, 0.0], "PBEsol": [0.0, -0.024, 2.812, -0.126, 2.772, 0.063, 2.899, 0.003, -0.001], "LDA": [0.0, -0.025, 2.921, -0.135, 2.858, 0.071, 3.012, 0.003, 0.0], "HSE06": [0.0, -0.026, 3.021, -0.108, 3.041, 0.082, 3.098, 0.004, 0.0]}}, "in_r²SCAN+rVV10": {"clean_wall_energy_mJ_per_m2": 257, "single_domain": {"lattice_Å": {"a": 3.104, "c": 4.973}, "change_of_polarisation_as_the_wall_passes_by_Berry_phases_µC_per_cm2": 269.7}, "deep_in_A": {"Sc in place of Al": {"distances_to_the_nearest_counter_ions_Å": [2.01, 2.01, 2.05, 2.08, 2.99], "Bader_charge": 1.87}, "the second Sc in place of Al": {"distances_to_the_nearest_counter_ions_Å": [2.01, 2.01, 2.05, 2.08, 2.99], "Bader_charge": 1.87}, "from_the_first_part_to_the_second_Å": [0.0, 3.15, 0.0], "furthest_move_of_a_host_atom": "N, by 0.19 Å"}, "deep_in_B": {"Sc in place of Al": {"distances_to_the_nearest_counter_ions_Å": [2.01, 2.01, 2.05, 2.08, 2.99], "Bader_charge": 1.87}, "the second Sc in place of Al": {"distances_to_the_nearest_counter_ions_Å": [2.01, 2.01, 2.05, 2.08, 2.99], "Bader_charge": 1.87}, "from_the_first_part_to_the_second_Å": [0.0, 3.15, 0.0], "furthest_move_of_a_host_atom": "N, by 0.19 Å"}, "at_the_lowest_of_the_wall's_places": {"Sc in place of Al": {"distances_to_the_nearest_counter_ions_Å": [2.0, 2.0, 2.05, 2.12, 2.86], "Bader_charge": 1.87}, "the second Sc in place of Al": {"distances_to_the_nearest_counter_ions_Å": [2.0, 2.0, 2.05, 2.12, 2.86], "Bader_charge": 1.87}, "from_the_first_part_to_the_second_Å": [0.0, 3.15, 0.0], "furthest_move_of_a_host_atom": "N, by 0.22 Å"}}, "from_the_last_filled_level_to_the_first_empty_one_on_the_k-mesh_deep_in_A_deep_in_B_and_at_the_lowest_place_eV": {"r²SCAN+rVV10": [4.88, 4.87, 4.84], "HSE06": [5.77, 5.76, 5.77], "with_the_walls_and_no_defect": {"r²SCAN+rVV10": 5.5, "HSE06": 6.26}}, "structure_in_r²SCAN+rVV10": {"about": "The atoms within 3.9 Å of the first-named part of the defect at the lowest of the wall's places, in Å from it.", "atoms": ["Sc 0.000 0.000 0.000", "N -0.554 1.578 1.091", "N -0.502 -1.652 1.012", "N 0.086 0.031 -2.044", "N 2.122 0.027 -0.021", "Al 1.990 0.030 -1.903", "N -2.858 0.013 0.021", "Al -2.367 -1.566 0.937", "Al -2.400 1.577 0.964", "Al 0.146 -3.078 0.053", "Sc 0.000 3.155 0.000", "Al 0.141 -1.549 2.756", "Al 2.645 -1.521 0.890", "Al 0.150 1.578 2.784", "Al 2.658 1.578 0.876", "Al -0.525 -1.545 -2.784", "Al -0.524 1.578 -2.844", "Al -2.990 0.024 -1.873", "N 0.049 -3.078 -1.850", "N -0.445 0.012 3.643", "N 2.068 -3.078 0.022", "N 2.040 -1.526 2.694", "N 2.050 1.578 2.688", "N 0.087 3.125 -2.044", "N 2.122 3.129 -0.021"]}, "run_times": ["r²SCAN+rVV10 relaxation of the unit cell in our DFT code, with starts or steps proposed by the learned potential PET-MAD, and its Berry phases (4 atoms): 26 s on 8 vCPUs (AMD EPYC).", "r²SCAN+rVV10 relaxations and elastic bands of a clean wall in our DFT code, with starts or steps proposed by the learned potential PET-MAD (36 atoms): 259 s on 8 vCPUs (AMD EPYC).", "r²SCAN+rVV10 single points in our DFT code, with a search for lower electronic states, 2 runs (36 to 216 atoms): 39 to 346 s each on 8 vCPUs (AMD EPYC).", "r²SCAN+rVV10 relaxations and elastic bands of the clean wall in the defect's cell, in our DFT code, with starts or steps proposed by the learned potential PET-MAD (216 atoms): 1,138 s on 16 vCPUs (AMD EPYC).", "r²SCAN+rVV10 relaxations of the defect with the wall at one place, in our DFT code, with starts or steps proposed by the learned potential PET-MAD, 6 runs (216 atoms): 103 to 157 s each on 16 vCPUs (AMD EPYC).", "r²SCAN+rVV10 relaxations in our DFT code, where the defect's forms at the wall's places differed, from each other's: 9 s on 16 vCPUs (Intel Xeon).", "r²SCAN+rVV10 elastic bands of one step of the wall, in our DFT code, with starts or steps proposed by the learned potential PET-MAD, 3 runs (216 atoms): 753 to 793 s each on 16 vCPUs (AMD EPYC).", "r²SCAN relaxation of the unit cell in our DFT code, with starts or steps proposed by the learned potential PET-MAD, and its Berry phases (4 atoms): 22 s on 8 vCPUs (AMD EPYC).", "r²SCAN single points in our DFT code, with a search for lower electronic states (216 atoms): 166 s on 8 vCPUs (AMD EPYC).", "PBEsol relaxation of the unit cell in our DFT code, with starts or steps proposed by the learned potential PET-MAD, and its Berry phases (4 atoms): 20 s on 8 vCPUs (AMD EPYC).", "PBEsol single points in our DFT code, with a search for lower electronic states (216 atoms): 149 s on 8 vCPUs (AMD EPYC).", "LDA relaxation of the unit cell in our DFT code, with starts or steps proposed by the learned potential PET-MAD, and its Berry phases (4 atoms): 17 s on 8 vCPUs (AMD EPYC).", "LDA single points in our DFT code, with a search for lower electronic states (216 atoms): 111 s on 8 vCPUs (AMD EPYC).", "HSE06 relaxation of the unit cell in our DFT code, with starts or steps proposed by the learned potential PET-MAD (4 atoms): 19 s on 8 vCPUs (AMD EPYC).", "HSE06 single points in our DFT code, with a search for lower electronic states, 2 runs (216 atoms): 57 to 128 s each on one H200.", "r²SCAN+rVV10 single points in our DFT code, with a search for lower electronic states (216 atoms): 889 s on 16 vCPUs (AMD EPYC).", "r²SCAN single points in our DFT code, with a search for lower electronic states (216 atoms): 594 s on 16 vCPUs (AMD EPYC).", "PBEsol single points in our DFT code, with a search for lower electronic states (216 atoms): 125 s on 16 vCPUs (AMD EPYC).", "LDA single points in our DFT code, with a search for lower electronic states (216 atoms): 137 s on 16 vCPUs (AMD EPYC)."]}